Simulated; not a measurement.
{"formula": "Cu13P2", "space_group": "P-1", "property": "Bader charges", "method": {"name": "r²SCAN, with Bader's analysis of the density", "program": "our DFT code", "known_error": "In our tests on over 100 crystals, our DFT code's and VASP's mean charges of an element differed by 0.01 e in the median, and by about 0.3 e at most, in perchlorates, where our DFT code's match a calculation with all the electrons."}, "notes": ["Sites are numbered by element in the order of the structure's list, and are given only where an element's atoms differ by 0.05 e or more.", "A Bader charge is not an oxidation state: in a salt it's usually smaller, and in an alloy it also counts how the atoms share the space.", "Our own script averages the atoms' charges, and gives any maximum of the density on a bond between two like atoms of a non-metal or metalloid to those atoms.", "Electrons between the atoms, as in an electride, count as an atom's unless the density has a maximum there."], "structure": {"cell": {"a": 4.859, "b": 6.136, "c": 6.656, "alpha": 66.02, "beta": 86.76, "gamma": 80.21}, "sites": [["Cu", "1a", 0, 0, 0], ["Cu", "2i", 0.0425, 0.5062, 0.6972], ["Cu", "2i", 0.2472, 0.9907, 0.6179], ["Cu", "2i", 0.2617, 0.6114, 0.9677], ["Cu", "2i", 0.2568, 0.1776, 0.1967], ["Cu", "2i", 0.4466, 0.1942, 0.8476], ["Cu", "2i", 0.4641, 0.3832, 0.3866], ["P", "2i", 0.1699, 0.7789, 0.3593]], "relaxed_in": "r²SCAN", "starting_structure": "a calculated one from the Alexandria database"}, "values": {"mean_charges_e": {"Cu": 0.09, "P": -0.59}, "charges_of_unlike_sites_e": {"Cu1": 0.15, "Cu2": 0.13, "Cu3": 0.18, "Cu4": 0.03, "Cu5": 0.03, "Cu6": 0.04, "Cu7": 0.1}, "mean_basin_volumes_Å3": {"Cu": 11.5, "P": 14.2}}, "ground_state": {"method": "r²SCAN", "program": "our DFT code", "energy_above_hull_meV_per_atom": 66, "magnetic_order": "none"}, "run_times": {"this_property": ["Our DFT code, r²SCAN single point with Bader charges (15 atoms, 528 k-points): 49 s on 16 vCPUs (AMD EPYC)."]}}